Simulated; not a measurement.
{"formula": "BaLu2O4", "space_group": "Fd-3m", "property": "Seebeck coefficient against doping and temperature", "of": {"carriers": "electrons"}, "method": {"name": "Boltzmann equation at a constant relaxation time, on HSE06's bands with spin–orbit coupling, as our own script fitted them to its levels and r²SCAN's", "program": "The DFT code and BoltzTraP2 26.3.1", "known_error": "In our only tests with gaps over 1 eV in r²SCAN, on three oxides and TiCoSb, whose gaps reach 2.2 eV, it fell short of all 14 measured coefficients, typically by a third."}, "notes": ["BoltzTraP2 interpolated the bands from 62 k-points that symmetry leaves distinct, and misses further points near the edges by about 2 meV.", "Each mass is that of one parabolic band with as many electrons and the same conductivity or Seebeck coefficient.", "While one sign of carrier conducts, the coefficient depends on how the relaxation time changes with energy, and not on its length. The second set of values has scattering in proportion to the density of states, which in doped crystals missed measurements by more, nearly always falling short, and sometimes had the wrong sign.", "The highest power factor is sought among the dopings of 10¹⁷ to 10²¹ per cm³ that give the coefficient the carriers' own sign, and leave the Fermi level within 0.5 eV of the gap.", "Doping only moves the Fermi level in the static crystal's bands, which is crude at 10²¹ per cm³. Phonon drag and polarons are left out, and whether the crystal can be so doped or so heated isn't calculated.", "The remaining notes are on the crystal's structure and ground state.", "The gap in r²SCAN is typically 20 to 30% too narrow, by our tests."], "caution": "Some of these results are doubtful; see the notes after them.", "values": {"net_doping_per_cm3": [1e+18, 1e+19, 1e+20, 1e+21], "seebeck_coefficient_microvolt_per_K": {"300 K": [-378, -190, -57, null], "600 K": [-469, -274, -108, null], "900 K": [-523, -327, -148, null]}, "seebeck_coefficient_with_scattering_by_density_of_states_microvolt_per_K": {"300 K": [-328, -148, -34, null], "600 K": [-418, -226, -70, null], "900 K": [-470, -275, -102, null]}, "conductivity_over_relaxation_time_1e18_per_ohm_m_s": {"300 K": [0.067, 0.67, 6.2, null], "600 K": [0.065, 0.64, 6.1, null], "900 K": [0.062, 0.62, 5.9, null]}, "fermi_level_above_the_conduction_band_bottom_eV": {"300 K": [-0.05, 0.02, 0.18, null], "600 K": [-0.15, -0.02, 0.17, null], "900 K": [-0.28, -0.09, 0.15, null]}, "conductivity_mass_in_electron_masses": {"300 K": [0.42, 0.42, 0.45, null], "600 K": [0.44, 0.44, 0.46, null], "900 K": [0.45, 0.46, 0.48, null]}, "seebeck_mass_in_electron_masses": {"300 K": [0.41, 0.41, 0.42, null], "600 K": [0.41, 0.41, 0.42, null], "900 K": [0.42, 0.42, 0.43, null]}, "highest_power_factor_over_relaxation_time_1e10_W_per_m_K2_s": {"300 K": 2.6, "600 K": 7.2, "900 K": 13}, "doping_at_that_power_factor_per_cm3": {"300 K": 2e+19, "600 K": 6e+19, "900 K": 1e+20}, "seebeck_coefficient_at_that_power_factor_microvolt_per_K": {"300 K": -131, "600 K": -136, "900 K": -138}, "gap_of_these_bands_eV": 4.42}, "structure": {"origin_choice": 2, "cell": {"a": 9.787}, "sites": [["Ba", "8a", 0.125, 0.125, 0.125], ["Lu", "16d", 0.5, 0.5, 0.5], ["O", "32e", 0.2714, 0.2714, 0.2714]], "relaxed_in": "r²SCAN", "starting_structure": "a calculated one from the Open Quantum Materials Database"}, "ground_state": {"method": "r²SCAN", "program": "dft", "energy_above_hull_meV_per_atom": 45, "magnetic_order": "none"}, "notes_on_the_results": {"notes": ["The bands are r²SCAN's, corrected by a fit to HSE06's own levels at 45 k-points. Near the edges the fit misses a point that is left out of it by about 8 meV, on average.", "The bands have a gap of 4.42 eV, against a gap of 3.29 eV in r²SCAN with spin–orbit coupling.", "Within 0.3 eV of their bottom, the conduction bands have minima at Γ (one valley).", "A null Seebeck coefficient at one doping is where the Fermi level would lie over 0.5 eV beyond the gap, which wasn't calculated.", "The remaining notes are on the crystal's structure and ground state.", "Another structure of this formula, one from the Materials Project in space group Pnma, lies 45 meV per atom below the crystal."]}, "run_times": {"this_property": ["r²SCAN+SOC single point with band energies, 4 runs (14 atoms, 4×4×4 k-mesh): from 8 s (bands at 16 k-points) to 51 s (bands at 62 k-points) on 16 vCPUs, summing to 82 s.", "r²SCAN+SOC single point with band energies (14 atoms, 4×4×4 k-mesh, bands at 3 k-points): 32 s on 4 vCPUs (Intel Xeon).", "Gaussian-process model of a hybrid's correction to the bands, 4 runs: 1 to 3 s each on 4 vCPUs (AMD EPYC), summing to 8 s.", "HSE06+SOC single point with band energies, 4 runs (14 atoms, 16 k-points, light settings): from 49 s (bands at 9 k-points) to 62 s (bands at 12 k-points) on 16 vCPUs (AMD EPYC), summing to 3.9 min.", "BoltzTraP2, band interpolation and Boltzmann transport (14 atoms, 13 bands, 62 irreducible k-points): 7 s on 4 vCPUs (AMD EPYC).", "BoltzTraP2, band interpolation and search for valleys (14 atoms, 13 bands, 62 irreducible k-points): 3 s on 4 vCPUs (AMD EPYC).", "Together these used 87 vCPU-minutes."]}}